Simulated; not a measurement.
{"property": "core-level binding energies and their shifts (XPS)", "surface": "fluorinated anatase TiO₂(001), with 4.7 terminal F per nm²", "species": "The face's own top atoms, with nothing added.", "structure_from": "r²SCAN+rVV10 in our DFT code relaxed it.", "series": ["Core levels of anatase TiO₂(001), changing how the surface is ended"], "slab": "The slab was cut from the bulk crystal, with 4 trilayers, of which the lowest 2 are held. In every third row of its Ti–O–Ti bridges each O was exchanged for two F, at places that were sought with the learned potential PET-MAD and ranked in r²SCAN+rVV10. Its back has the same ending, which is held too. Here its cell has 12 F, 66 O and 36 Ti in all, on 1.28 nm². The spacing of the opened rows is this cell's, and the slab leaves out the real clean face's reconstruction.", "definition": "A binding energy is the energy that takes one electron out of that atom's core shell, with the other electrons relaxed and the nuclei held, as in the main line of an X-ray photoelectron spectrum (XPS). It counts from the clean face's vacuum level, with the substrate's own lines held where they are on the clean face, as spectra are aligned in practice. A measured spectrum counts from the sample's Fermi level, and so lies several eV lower, so it's the distances between the lines here, the substrate's included, that compare with one. A shift is this line less the other, so that a positive one is a higher binding energy. Its initial-state part is the change in the depth of the shell's Kohn–Sham level without a hole, and its final-state part is the rest, which is negative where the hole is better screened. Satellites, multiplets and vibrations are left out.", "method": "Plane-wave PAW DFT in VASP 6.6.1, in r²SCAN, HSE06 and PBEsol, all on that one structure, with a cutoff of 450 eV, real-space projectors, Gaussian smearing of 0.05 eV, a shifted 2×2 mesh, and the Coulomb kernel cut off across the vacuum. The PAW files are F, O and Ti_sv. Each energy is the difference of two self-consistent total energies, with and without the hole (ΔSCF). The hole is spherical and has no spin, and the rest of the core is frozen. The runs have no spin. The electron leaves the slab. Our own classical correction turns the thin slab, with a hole in every cell, into a thick solid with one hole. It treats the hole as a charge in a layered dielectric (after Komsa and Pasquarello, Phys. Rev. Lett. 110, 095505, 2013), whose permittivity is the slab's own answer to a field in r²SCAN. With a hole the bands' fillings are held, with few or no empty bands, so VASP's warnings of too few bands and of their order are expected. The energy is minimised until a step gains under 3 meV, or for at most 16 steps (twice, if those still gain over 30), in PBEsol from the ground state's orbitals, and then in each other functional from the last one's. That aims at the state which grows out of the ground state, though where the hole pulls an empty level down, electrons can drift into it. HSE06 took one point of that mesh, plus r²SCAN's change from there to the whole mesh. Charges are Bader's, from critic2, and count the hole's own. They're only a rough guide to a shift, since a hole makes its atom's basin swell, and the border between two atoms of one element moves easily. A bond here is a distance within about 0.4 Å of the sum of two covalent radii.", "scale": "The calculation gives only differences, so each functional is made to match one measured line of each element, which no shift depends on: F 1s at 694.31 eV in HF gas (as given by Beach, 1985); Ti 2p3/2 at 453.8 eV from the Fermi level in titanium (as given by the X-Ray Data Booklet), with HSE06 made to match r²SCAN on TiCl4 gas instead; O 1s at 539.9 eV in H2O gas (as given by Ozaki et al., 2016). ", "known_errors": "Our lab check was on OH, water and small molecules on oxides, half of them on TiO₂. r²SCAN missed 14 measured shifts between two lines of one element in one sample by 0.30 eV on average, or 11% of their mean size (HSE06 by 0.31 eV and PBEsol by 0.29 eV), and by 1.1 at most, and had the right sign in 14 of the 14 of 0.2 eV or more. It missed 4 distances between lines of unlike elements by 0.34 eV on average, or 0.16% (HSE06 by 0.26 eV and PBEsol by 0.53 eV), and by 0.5 at most. That met our own marks. It had no case like this one, with such a species on this sort of substrate, so these values' errors may be larger. A transition metal's own line in a compound is less sure: r²SCAN missed 6 measured shifts of Ti, Cr, Fe and Co between gases by 0.45 eV on average, or 18% (HSE06 by 0.30 eV). The scale of Ti is set in a metallic crystal, and carries over to other materials less well. On such scales r²SCAN's binding energies of gases were off from measurements by -0.1 to +0.1 eV for Sn, -1.2 to -0.3 eV for Ti, -1.1 to -0.3 eV for Cr, +0.3 to +0.4 eV for Fe and +0.2 to +0.9 eV for Co (at most 0.3%), and no other element was tested. A distance between such a line and another element's has that error too, and shifts between like compounds should be surer. On the molecules by which we chose the PAW files, r²SCAN's shifts differed on average from those of all-electron PySCF, whose whole core relaxes, by 0.03 eV for F (3%; 8 molecules; 0.01 eV in the final-state part alone), 0.09 eV for Ti (3%; 3 molecules; 0.10 eV in the final-state part alone) and 0.03 eV for O (2%; 8 molecules; 0.05 eV in the final-state part alone). In tests on a few insulators and semiconductors, a line moved by 0.03 eV on average and 0.16 at most with the holes twice as far apart, at the same coverage (21 holes, in PBEsol); by 0.03 eV on average and 0.10 at most with a thicker slab (9 holes, in PBEsol); by 0.01 eV on average and 0.08 at most with a finer k-mesh (15 holes, in PBEsol); by 0.03 eV on average and 0.13 at most with a cutoff of 600 eV and exact projectors (9 holes, in r²SCAN). Between our thin slabs of one compound, the distance of the substrate's own lines from each other varies by up to about 0.4 eV (0.7 in SrTiO₃). A line also depends on its structure: bonds 0.02 Å shorter moved one molecule's Hf 4f by 0.22 eV.", "substrate": {"about": "Its own lines are of a hole on one atom near the clean slab's middle, which is only 5 Å under its outermost atoms, moved by their initial-state shifts to the mean of that element's atoms there.", "binding_energy_eV": {"Ti 2p3/2": {"r²SCAN": 464.37, "HSE06": 464.73, "PBEsol": 463.87}, "O 1s": {"r²SCAN": 536.61, "HSE06": 536.75, "PBEsol": 536.61}}, "standard_deviation_of_those_atoms'_levels_in_r²SCAN_eV": {"Ti": 0.04, "O": 0.14}, "electronic_permittivity_in_the_slab's_middle_in_r²SCAN": 5.6}, "lines": [{"line": "F 1s", "atom": "F1", "which_is": "F bonded to Ti", "atoms_like_it_with_itself": 6, "bond_lengths_ang": {"Ti": [1.74]}, "height_over_the_clean_face's_outermost_heavy_atom_ang": 0.0, "binding_energy_eV": {"r²SCAN": 690.61, "HSE06": 690.65, "PBEsol": 690.57}, "in_r²SCAN": {"bader_charge_without_and_with_the_hole_e": [-0.58, 0.06], "correction_for_the_hole's_images_already_included_eV": 2.36}}, {"line": "Ti 2p3/2", "atom": "Ti2", "which_is": "Ti bonded to F and 4 O", "atoms_like_it_with_itself": 6, "bond_lengths_ang": {"F": [1.74], "O": [1.79, 1.95, 1.95, 2.02]}, "height_over_the_clean_face's_outermost_heavy_atom_ang": -1.4, "binding_energy_eV": {"r²SCAN": 464.35, "HSE06": 464.63, "PBEsol": 463.89}, "shifts": [{"from": "the substrate's own line", "eV": {"r²SCAN": -0.02, "HSE06": -0.1, "PBEsol": 0.02}, "initial-state_part_in_r²SCAN_eV": -0.52, "final-state_part_in_r²SCAN_eV": 0.5}], "in_r²SCAN": {"bader_charge_without_and_with_the_hole_e": [2.32, 2.13], "correction_for_the_hole's_images_already_included_eV": 2.19}}, {"line": "O 1s", "atom": "O3", "which_is": "O bonded to 2 Ti", "atoms_like_it_with_itself": 6, "bond_lengths_ang": {"Ti": [1.79, 1.82]}, "height_over_the_clean_face's_outermost_heavy_atom_ang": -0.9, "binding_energy_eV": {"r²SCAN": 536.75, "HSE06": 536.84, "PBEsol": 536.76}, "shifts": [{"from": "the substrate's own line", "eV": {"r²SCAN": 0.14, "HSE06": 0.09, "PBEsol": 0.16}, "initial-state_part_in_r²SCAN_eV": -0.08, "final-state_part_in_r²SCAN_eV": 0.22}], "in_r²SCAN": {"bader_charge_without_and_with_the_hole_e": [-1.07, -0.68], "correction_for_the_hole's_images_already_included_eV": 2.23}}, {"line": "Ti 2p3/2", "atom": "Ti4", "which_is": "Ti bonded to 5 O", "atoms_like_it_with_itself": 3, "bond_lengths_ang": {"O": [1.82, 1.82, 1.91, 1.92, 1.92]}, "height_over_the_clean_face's_outermost_heavy_atom_ang": -1.6, "binding_energy_eV": {"r²SCAN": 464.19, "HSE06": 464.47, "PBEsol": 463.75}, "shifts": [{"from": "the substrate's own line", "eV": {"r²SCAN": -0.17, "HSE06": -0.26, "PBEsol": -0.12}, "initial-state_part_in_r²SCAN_eV": -0.53, "final-state_part_in_r²SCAN_eV": 0.36}], "in_r²SCAN": {"bader_charge_without_and_with_the_hole_e": [2.29, 2.1], "correction_for_the_hole's_images_already_included_eV": 2.16}}, {"line": "O 1s", "atom": "O5", "which_is": "O bonded to 3 Ti", "atoms_like_it_with_itself": 9, "bond_lengths_ang": {"Ti": [1.95, 1.95, 1.97]}, "height_over_the_clean_face's_outermost_heavy_atom_ang": -1.9, "binding_energy_eV": {"r²SCAN": 536.66, "HSE06": 536.78, "PBEsol": 536.67}, "shifts": [{"from": "the substrate's own line", "eV": {"r²SCAN": 0.05, "HSE06": 0.04, "PBEsol": 0.06}, "initial-state_part_in_r²SCAN_eV": -0.15, "final-state_part_in_r²SCAN_eV": 0.2}], "in_r²SCAN": {"bader_charge_without_and_with_the_hole_e": [-1.19, -0.76], "range_of_the_like_atoms'_initial-state_shifts_from_this_one_eV": [-0.05, 0.1], "correction_for_the_hole's_images_already_included_eV": 2.15}}, {"line": "O 1s", "atom": "O6", "which_is": "O bonded to 3 Ti", "atoms_like_it_with_itself": 6, "bond_lengths_ang": {"Ti": [1.94, 1.94, 2.02]}, "height_over_the_clean_face's_outermost_heavy_atom_ang": -3.4, "binding_energy_eV": {"r²SCAN": 536.56, "HSE06": 536.69, "PBEsol": 536.57}, "why_no_shift": "In this thin slab it's one of the atoms that set the substrate's own line.", "in_r²SCAN": {"bader_charge_without_and_with_the_hole_e": [-1.19, -0.77], "correction_for_the_hole's_images_already_included_eV": 2.09}}], "agreement_of_the_functionals": {"shifts_whose_sign_they_agree_on": 1, "shifts_whose_sign_they_disagree_on": 0, "other_shifts_within_0.1_eV_of_zero_in_one_or_more": 3, "their_mean_span": "0.09 eV, where the shifts are nearly zero"}, "structure": {"about": "In Å, with z along the outward normal. The atoms with lines are numbered, and the slab's nearest atoms follow.", "cell_ang": [[11.325, 0.0, 0.0], [0.0, 11.325, 0.0], [0.0, 0.0, 21.0]], "atoms": ["F1 0.00 0.00 0.00", "Ti2 0.00 1.01 -1.42", "O3 -3.77 2.70 -0.85", "Ti4 0.00 4.36 -1.61", "O5 -5.66 7.89 -1.90", "O6 -3.77 0.57 -3.40", "Ti -3.77 1.01 -1.42", "O 0.00 2.70 -0.85", "Ti -3.77 4.36 -1.61", "O 0.00 6.01 -0.84", "O 0.00 4.36 -3.52", "O -1.88 4.37 -1.97", "O 1.89 4.37 -1.96", "Ti -5.66 0.54 -3.83", "Ti -1.88 0.54 -3.83", "O 1.89 0.79 -1.87", "O -1.89 0.78 -1.87", "Ti -3.77 7.69 -1.44", "Ti -7.55 7.69 -1.44", "Ti -5.66 8.12 -3.85", "O 0.00 0.57 -3.40", "O -3.77 8.09 -3.42", "O -7.55 8.09 -3.42", "O -5.66 0.79 -1.87", "F 0.01 -2.57 -0.06", "O -5.66 4.37 -1.96", "F -3.77 8.75 -0.06", "F -7.55 8.75 -0.06", "O -5.66 2.46 -4.26", "O -1.88 2.46 -4.26"]}, "run_times": ["the ground state of a slab in VASP, in PBEsol and then r²SCAN, with its answer to a field (114 atoms): 825 s on 16 vCPUs (AMD EPYC).", "the ground state of a slab in VASP, in PBEsol and then r²SCAN and then HSE06 (114 atoms): 4,808 s on 16 vCPUs (AMD EPYC).", "a core hole of a slab in VASP, in PBEsol and then r²SCAN, 8 runs (114 atoms): 610 to 899 s each on 16 vCPUs (AMD EPYC).", "a core hole of a slab in VASP, in PBEsol and then r²SCAN and then HSE06, 8 runs (114 atoms): 2,117 to 3,454 s each on 16 vCPUs (AMD EPYC, Intel Xeon)."]}